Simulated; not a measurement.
{"formula": "Li3AlH6", "space_group": "R-3", "property": "electric field gradients and quadrupole couplings", "method": {"name": "r²SCAN", "program": "dft", "known_error": "In our tests on 74 crystals, 83 quadrupole couplings of various elements lay typically 10% from the measured ones, and within 25% four times in five, though small ones can be far off."}, "notes": ["The gradients are for atoms at rest. Vzz is the tensor's principal value of largest size. A coupling is the size of eQVzz/h, for the isotope's tabulated quadrupole moment Q (Stone, IAEA, INDC(NDS)-0833, 2021). A site's number counts its element's sites in the structure's order.", "Our tests had no ²H.", "The remaining notes are on the crystal's structure and ground state.", "The gap in r²SCAN is typically 20 to 30% too narrow, by our tests."], "values": {"sites": {"Li": {"Vzz_1e21_V_per_m2": -0.048, "asymmetry": 0.64, "isotope": "7Li", "quadrupole_coupling_size_MHz": 0.047, "highest_NQR_line_MHz": 0.025}, "Al1": {"Vzz_1e21_V_per_m2": -0.49, "asymmetry": 0.0, "Vzz_axis": "along c", "isotope": "27Al", "quadrupole_coupling_size_MHz": 1.73, "highest_NQR_line_MHz": 0.519}, "Al2": {"Vzz_1e21_V_per_m2": 0.73, "asymmetry": 0.0, "Vzz_axis": "along c", "isotope": "27Al", "quadrupole_coupling_size_MHz": 2.58, "highest_NQR_line_MHz": 0.775}, "H1": {"Vzz_1e21_V_per_m2": 0.63, "asymmetry": 0.23, "isotope": "2H", "quadrupole_coupling_size_MHz": 0.044, "highest_NQR_line_MHz": 0.035}, "H2": {"Vzz_1e21_V_per_m2": 0.63, "asymmetry": 0.11, "isotope": "2H", "quadrupole_coupling_size_MHz": 0.044, "highest_NQR_line_MHz": 0.034}}}, "structure": {"cell": {"a": 7.984, "c": 9.411}, "sites": [["Li", "18f", 0.0431, 0.2685, 0.2078], ["Al", "3a", 0, 0, 0], ["Al", "3b", 0, 0, 0.5], ["H", "18f", 0.0227, 0.1828, 0.8883], ["H", "18f", 0.027, 0.195, 0.4003]], "relaxed_in": "r²SCAN", "starting_structure": "a measured one, of the deuterated compound, from the Crystallography Open Database"}, "ground_state": {"method": "r²SCAN", "program": "dft", "energy_above_hull_meV_per_atom": 0, "magnetic_order": "none"}, "notes_on_the_results": {"notes": ["By Löwdin's projections, Al1's p orbital along the axis of Vzz holds 0.74 electrons, and the two across it 0.72 each on average; Al2's p orbital along the axis of Vzz holds 0.70 electrons, and the two across it 0.73 each on average. These counts move charge from anions to cations, so they compare only between sites with like neighbours, and to about 0.03 electron. In our tests an imbalance of under 0.2 electron followed the gradient poorly."]}, "run_times": {"this_property": ["r²SCAN single point with electric field gradients (20 atoms, 250 k-points): 3 s on 16 vCPUs (AMD EPYC).", "r²SCAN single point (20 atoms, 250 k-points): 5 s on 16 vCPUs (AMD EPYC).", "Together these used 2.1 vCPU-minutes."]}}